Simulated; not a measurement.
{"formula": "NiCr2Te4", "space_group": "Fd-3m", "property": "relaxed structure and formation energy", "method": {"name": "r²SCAN", "program": "dft", "known_error": "On magnetic metals in our tests, it missed measured formation enthalpies by 0.08 eV per atom and volumes by 2% on average. Its competing phases and elements may have used any of our builds. Put on one zero, their energies agreed within 0.13 meV per atom in nine of ten, but about one magnetic run in fifty ended in another state."}, "notes": ["A learned potential took the relaxation's first steps, and DFT finished it. No distortion of lower symmetry was looked for, except any that an order of spins or orbitals brings, so the crystal may be unstable against one.", "The values with spin–orbit coupling rest on a further run, with no atom moved and the spins started along c. All the others leave it out.", "The hull is built from a list of measured and predicted phases of these elements, in the same method. Most of those were relaxed by a learned potential and then loosely by DFT, which in a few left the potential's cell as it was.", "In our tests the cohesive energies of 22 transition metals missed by 0.4 eV per atom on average, and a compound carries its elements' errors in proportion.", "The states at the Fermi level are averaged over about 0.1 eV.", "Our list of phases has no other structure of this formula, so none was compared.", "r²SCAN can give a metal moments that are too large, or that the real one lacks, and can choose the wrong order."], "values": {"formation_energy_eV_per_atom": -0.351, "energy_above_hull_meV_per_atom": 32, "cohesive_energy_eV_per_atom": 3.31, "band_gap_eV": 0.0, "states_at_fermi_level_per_eV_per_atom": 0.6, "unenhanced_sommerfeld_coefficient_mJ_per_K2_per_mol_of_atoms": 1.42, "density_g_per_cm3": 6.56, "volume_Å3_per_atom": 24.34, "magnetic_order": "ferrimagnetic", "kind_of_order_is_decided_in_this_method": true, "net_moment_μB_per_formula_unit": 4.98, "formation_energy_with_spin_orbit_eV_per_atom": -0.346, "band_gap_with_spin_orbit_eV": 0.0, "states_at_fermi_level_with_spin_orbit_per_eV_per_atom": 0.59, "dimensions_of_bonding": 3, "is_polar": false, "nearest_neighbours_Å": {"Ni–Te": 2.47, "Cr–Te": 2.73}, "neighbours": {"Ni": "4 Te at 2.47 Å [NiTe₄ tetrahedron]", "Cr": "6 Te at 2.73 Å [CrTe₆ octahedron]", "Te": "1 Ni at 2.47 Å and 3 Cr at 2.73 Å"}, "shortest_distances_of_other_pairs_Å": {"Cr–Cr": 3.92}, "lowest_mixture_of_other_formulas": [{"formula": "Cr2Te3", "space_group": "P-31c", "share_of_atoms": 0.714, "formation_energy_eV_per_atom": -0.459, "structure_is_from": "the Materials Project"}, {"formula": "Ni3Te4", "space_group": "Fd-3m", "share_of_atoms": 0.167, "formation_energy_eV_per_atom": -0.221, "structure_is_by_analogy": true}, {"formula": "Ni3Te2", "space_group": "R32", "share_of_atoms": 0.119, "formation_energy_eV_per_atom": -0.162, "structure_is_by_analogy": true}], "energy_above_that_mixture_meV_per_atom": 32}, "structure": {"origin_choice": 2, "cell": {"a": 11.088}, "sites": [["Ni", "8a", 0.125, 0.125, 0.125], ["Cr", "16d", 0.5, 0.5, 0.5], ["Te", "32e", 0.2539, 0.2539, 0.2539]], "relaxed_in": "r²SCAN", "before_relaxation": {"source": "a calculated one, made by putting other elements into a structure from the Materials Project or the Crystallography Open Database and relaxing it with the learned potential PET-OMat", "space_group": "Fd-3m", "origin_choice": 2, "cell": {"a": 11.069}, "sites": [["Ni", "8a", 0.125, 0.125, 0.125], ["Cr", "16d", 0.5, 0.5, 0.5], ["Te", "32e", 0.2548, 0.2548, 0.2548]]}}, "notes_on_the_results": {"notes": ["Through its 4 Te, Ni shares corners with 12 Cr. Through its 6 Te, Cr shares edges with 6 Cr, and corners with 6 Ni.", "The formation energy is relative to ferromagnetic fcc Ni, antiferromagnetic bcc Cr and trigonal Te.", "The Ni₃Te₂ in the mixture lies 14 meV per atom below a measured form, which is in space group P2_1/m (COD 1533591).", "The relaxed crystal is itself among the listed phases, one from OQMD."]}, "run_times": {"relaxation_and_ground_state": ["The learned potential PET-OMat, first guess at the structure, which DFT may not use (14 atoms): 8 s on 4 vCPUs (AMD EPYC).", "r²SCAN single point, 2 runs (14 atoms, spin-polarised): 38 s (3×3×3 k-mesh) and 54 s (5×5×5 k-mesh, light settings) on 4 vCPUs (AMD EPYC).", "r²SCAN relaxation, 3 runs (spin-polarised): from 13 s (14 atoms, 5×5×5 k-mesh, 5 steps) to 1.9 min (28 atoms, 72 k-points, 7 steps) on 16 vCPUs (AMD EPYC), summing to 3.4 min.", "r²SCAN single point, 2 runs (14 atoms, spin-polarised, light settings): 16 s (128 k-points) and 18 s (5×5×5 k-mesh) on 4 vCPUs (AMD EPYC).", "r²SCAN single point, 15 runs (spin-polarised): from 11 s (14 atoms, 5×5×5 k-mesh, light settings) to 60 s (28 atoms, 144 k-points) on 16 vCPUs (AMD EPYC), summing to 7.5 min.", "r²SCAN single point with band energies (14 atoms, 7×7×7 k-mesh, bands at 47 k-points, spin-polarised): 26 s on 16 vCPUs (AMD EPYC).", "r²SCAN single point with density of states (14 atoms, 4×4×4 k-mesh, 8×8×8 k-mesh for the density of states, spin-polarised): 10 s on 16 vCPUs (AMD EPYC).", "r²SCAN+SOC single point with density of states (14 atoms, 4×4×4 k-mesh, 8×8×8 k-mesh for the density of states): 48 s on 16 vCPUs (AMD EPYC).", "Together these used 3.4 vCPU-hours."]}}